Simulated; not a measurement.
{"formula": "BaSrLaBiO6", "space_group": "Pc", "property": "refractive index and optical absorption", "method": {"name": "r²SCAN by independent particles, moved to HSE06's gap, without excitons, local fields, phonons or spin–orbit coupling", "program": "dft", "known_error": "In our tests on 54 crystals with direct gaps over 1.2 eV, it missed the refractive index measured below the gap by 3% on average, while Abbe numbers were about a quarter too high, and absorption near the edge was often only half the measured."}, "notes": ["If p, d or f levels of Bi form a band edge, spin–orbit coupling mixes them, which can brighten a weak or forbidden transition, though not one that parity forbids, and can shrink the spread between polarisations. r²SCAN misplaces the f levels of La, so the transitions from or to them are unreliable.", "The onsets share the error of HSE06's gap. In our tests on 150 semiconductors to which it gave 1 to 4 eV, HSE06 missed the measured gap by 0.3 eV on average, and was up to about 1 eV too narrow in ionic ones.", "The remaining notes are on the crystal's structure and ground state.", "The gap in r²SCAN is typically 20 to 30% too narrow, by our tests."], "structure": {"cell": {"a": 6.045, "b": 6.257, "c": 10.532, "beta": 124.62}, "sites": [["Ba", "2a", 0, 0.2166, 0], ["Sr", "2a", 0.2602, 0.2383, 0.7494], ["La", "2a", 0.5291, 0.3094, 0.4981], ["Bi", "2a", 0.7621, 0.2486, 0.2526], ["O", "2a", 0.1256, 0.2111, 0.4774], ["O", "2a", 0.4427, 0.3119, 0.0219], ["O", "2a", 0.5385, 0.0762, 0.3159], ["O", "2a", 0.6251, 0.4918, 0.8207], ["O", "2a", 0.8494, 0.0417, 0.6842], ["O", "2a", 0.9787, 0.456, 0.2049]], "relaxed_in": "r²SCAN", "starting_structure": "a calculated one from the Alexandria database"}, "values": {"refractive_index_at_long_wavelengths": 2.0, "electronic_permittivity": 4.01, "refractive_index_at_589_nm": 2.06, "refractive_index_at_589_nm_by_polarisation": {"nearly perpendicular to the ab plane": 2.03, "along b": 2.07, "at 9° from a": 2.07}, "birefringence_at_long_wavelengths": 0.038, "birefringence_at_589_nm": 0.042, "abbe_number": 25, "onset_of_direct_absorption_at_1_per_μm_eV": 4.02, "onset_above_band_gap_eV": 0.29, "onset_of_direct_absorption_at_10_per_μm_eV": 4.19, "direct_absorption_at_589_nm_per_μm": 0, "efficiency_of_an_ideal_solar_cell_0.5_μm_thick_by_direct_absorption_percent": 0.0}, "ground_state": {"method": "r²SCAN", "program": "dft", "energy_above_hull_meV_per_atom": 24, "magnetic_order": "none"}, "notes_on_the_results": {"notes": ["Every transition is moved up by 1.05 eV, which makes the least direct gap 3.95 eV, as in HSE06. The band gap in HSE06 is 3.72 eV, and without phonons nothing is absorbed between the two.", "The transition across r²SCAN's least direct gap, at Γ, is weak: its Kane energy 2|p|²/m is 0.06 eV, as a mean over polarisations. That is summed over the 2 transitions within about 0.03 eV of the lowest. The first transition at that point whose mean Kane energy is 1 eV or more lies 0.15 eV higher.", "Some polarisation reaches 1 per μm at 3.97 eV, and at 4.07 eV all of them do, a spread of 0.10 eV. The first polarisation lies nearly perpendicular to the bc plane and the last at 8° from c, 86° apart.", "Up to 11 eV, the mean ε₂, smoothed by 0.1 eV, has peaks of 2.7 at 4.8 eV, 6.8 at 7.4 eV and 5.4 at 8.6 eV.", "The remaining notes are on the crystal's structure and ground state.", "Another structure of this formula, one from the Materials Project in space group P-1, lies 13 meV per atom below the crystal."]}, "run_times": {"this_property": ["HSE06 single point with band energies (20 atoms, 36 k-points, bands at 8 k-points): 41 s on 16 vCPUs (AMD EPYC).", "r²SCAN single point with independent-particle optics (20 atoms, 60 k-points, 193 bands, k·p interpolation between the k-points): 2.7 min on 4 vCPUs (AMD EPYC).", "r²SCAN single point with independent-particle optics (20 atoms, 60 k-points, 1 k-point for the optics, 78 empty bands): 72 s on 4 vCPUs (AMD EPYC).", "Together these used 27 vCPU-minutes."]}}